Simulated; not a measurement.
{"formula": "BaSr3Sn2", "space_group": "Pmc2_1", "property": "Pockels effect", "method": {"name": "r²SCAN perturbation theory for χ⁽²⁾, the Raman tensors, the Born charges and the vibrations at Γ, in a clamped cell at 0 K and at low optical frequency", "program": "The DFT code, with our own scripts for combining those by Veithen, Gonze and Ghosez's formula", "known_error": "The error of these figures isn't known, since our tests against measurement counted no such run."}, "notes": ["The values leave out spin–orbit coupling."], "caution": "Some of these results are doubtful; see the notes after them.", "values": {"largest_r_pm_per_V": null, "largest_n3r_pm_per_V": null, "largest_n3r_over_the_permittivity_along_the_field_pm_per_V": null}, "structure": {"cell": {"a": 5.43, "b": 10.134, "c": 8.721}, "sites": [["Ba", "2a", 0, 0.07, 0], ["Sr", "2a", 0, 0.3279, 0.3704], ["Sr", "2b", 0.5, 0.178, 0.6709], ["Sr", "2b", 0.5, 0.4281, 0.0436], ["Sn", "2a", 0, 0.358, 0.7614], ["Sn", "2b", 0.5, 0.147, 0.2781]], "relaxed_in": "r²SCAN", "starting_structure": "a calculated one from the Alexandria database"}, "ground_state": {"method": "r²SCAN", "program": "dft", "energy_above_hull_meV_per_atom": 4, "magnetic_order": "none"}, "notes_on_the_results": {"notes": ["This run failed a check, so its figures are only in these notes, as calculated, and aren't given as values. In r²SCAN the least direct gap is only 0.45 eV, under our limit of 0.7 eV, below which a response of third order depends strongly on the gap, and may not be converged.", "The electrons' response keeps r²SCAN's own gap, which is about 0.5 eV on its k-mesh, though a mesh can miss the band edges. The cell is clamped, as above its acoustic resonances, so the part that a piezoelectric strain adds is left out.", "r in pm/V, with its electrons' and its ions' parts in brackets, and x, y and z along a, b and c: r₃₃ = +4.67 (+4.58, +0.09), r₂₃ = +2.32 (+1.47, +0.86), r₄₂ = +2.00 (+1.38, +0.61), r₅₁ = −0.71 (−0.23, −0.48), r₁₃ = +0.54 (−0.22, +0.76), and symmetry gives the rest.", "The largest coefficient for any polarisation of the light and direction of the field is 4.67 pm/V, for light polarised along c and a field along c. The clamped permittivity along that field is 26.3.", "Of that coefficient, taken as positive, the electrons give +4.58 pm/V and the ions +0.09. The ions' largest parts come from the vibrations at 81 cm⁻¹ (+0.91 pm/V, with its kinetic energy 63% on Sr, 26% on Sn and 11% on Ba), 66 cm⁻¹ (−0.54 pm/V, with 73% on Sr and 20% on Ba) and 107 cm⁻¹ (−0.35 pm/V, with 60% on Sr and 39% on Sn).", "The electrons' refractive index n at low frequency is 3.789 for light polarised along a, 3.646 along b and 3.754 along c. A field E changes the refractive index n by −n³rE/2.", "The product n³r reaches 247 pm/V, for about the same light and field as r.", "The ratio of n³r to the clamped permittivity along the field reaches 9.37 pm/V, for about the same light and field as r.", "The remaining notes are on the crystal's structure and ground state.", "In r²SCAN, a gap as narrow as this crystal's is often half the real one, or less."]}, "run_times": {"this_property": ["r²SCAN DFPT Raman tensors and χ⁽²⁾ with their ground state (12 atoms, 45 k-points, 260-point k-mesh for the density and further k-points of its own for the field's response): 21 min on 16 vCPUs (Intel Xeon).", "r²SCAN DFPT Γ-point phonons, permittivity and Born charges with their ground state (12 atoms, 90 k-points, further k-points of its own for the field's response): 4.4 min on 16 vCPUs (Intel Xeon).", "Together these used 6.7 vCPU-hours."]}}